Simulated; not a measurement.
{"formula": "KNdW2O8", "space_group": "C2/m", "property": "phonon spectrum", "method": {"name": "harmonic phonons by finite displacements in r²SCAN", "program": "Our DFT code for the forces and phonopy 4.13 for the interpolation, with our own scripts for the force constants and sums", "known_error": "In our tests of r²SCAN on insulators without moments, the highest optical frequency at Γ, without any longitudinal shift, was typically 1.3% from the measured one (91 crystals) and the entropy at 298 K 1.2% (62), with nine in ten within about 6 and 4%, but one soft polar mode was 30% too low."}, "notes": ["The force constants are from frozen waves at 6 distinct wavevectors, on a superlattice that is at least 14 Å across.", "The LO–TO splitting is from Born charges and ε∞ found by perturbation theory in our DFT code with r²SCAN.", "The optical frequencies at Γ are without the shift of the longitudinal modes.", "The sums over the modes are given whether or not the crystal survives to each temperature, and leave out anharmonicity and thermal expansion.", "The sums also lack the part of the 4f electrons that are held in the core.", "An instability between the calculated wavevectors could be missed, as could a weak one to a uniform strain.", "The Debye temperature is that of a Debye spectrum with the same mean frequency, and can lie far from the usual one, which rests on the sound waves.", "The dispersion's lines are in the reciprocal axes of the conventional cell, and run from Γ up to the wave that doubles the primitive cell. A point with * is interpolated, which is least sure for the lowest branches, and can make a real mode imaginary. At ζ = 0 the longitudinal modes have their shift for that direction.", "Wavevectors q are in the reciprocal axes of the conventional cell. After ≡ comes the shortest equivalent one.", "Our tests of these vibrations against measurement had no crystal with a partly filled 4f shell in the core.", "The values leave out spin–orbit coupling.", "The remaining notes are on the crystal's structure and ground state.", "Nd is calculated as trivalent, with its 4f electrons held in the core, so their moment and levels are left out. Its PAW file is pslibrary's, regenerated with an added f projector that was set by agreement with VASP.", "The gap in r²SCAN is usually too narrow, but the 4f levels that are left out, above all Pr's and Tb's, can really lie inside a wide gap, and make the real one narrower still.", "The ground state's values with spin–orbit coupling are our DFT code's without it, plus the changes that VASP finds in r²SCAN, since our DFT code can't add it with our PAW files that hold 4f electrons in the core."], "values": {"has_imaginary_modes": false, "highest_frequency_cm-1": 960, "optical_frequencies_at_gamma_cm-1": [57, 74, 84, 88, 101, 103, 110, 118, 120, 123, 124, 135, 136, 149, 151, 151, 156, 163, 167, 173, 174, 192, 197, 198, 213, 221, 225, 241, 246, 255, 264, 286, 289, 308, 323, 330, 333, 355, 360, 361, 380, 384, 386, 395, 396, 399, 402, 412, 438, 461, 482, 484, 531, 585, 593, 623, 649, 706, 714, 726, 744, 811, 814, 816, 834, 896, 903, 908, 930], "highest_longitudinal_frequency_at_gamma_cm-1": 954, "frequencies_at_zone_boundary_cm-1": {"q = (0, 0, 1/2)": [43, 57, 70, 71, 76, 87, 92, 99, 107, 109, 111, 130, 131, 134, 138, 139, 150, 152, 153, 154, 161, 167, 178, 183, 186, 200, 202, 211, 222, 227, 240, 248, 256, 259, 261, 296, 316, 320, 329, 338, 347, 355, 366, 375, 383, 393, 402, 402, 403, 409, 411, 433, 462, 486, 486, 535, 626, 642, 645, 683, 692, 706, 714, 747, 809, 811, 872, 876, 894, 896, 907, 928], "q = (1/2, 1/2, 0)": [48, 54, 56, 76, 88, 94, 98, 100, 102, 107, 115, 119, 128, 128, 135, 137, 146, 146, 161, 164, 170, 170, 173, 189, 193, 200, 200, 209, 227, 236, 239, 247, 258, 264, 276, 293, 309, 326, 332, 333, 350, 355, 370, 378, 379, 383, 393, 394, 399, 404, 417, 437, 467, 483, 485, 533, 623, 628, 628, 657, 706, 707, 742, 752, 811, 817, 820, 860, 899, 901, 928, 939], "q = (1/2, 1/2, 1/2)": [50, 57, 72, 86, 89, 91, 92, 105, 105, 108, 118, 122, 123, 130, 131, 136, 139, 153, 154, 156, 167, 170, 179, 184, 185, 188, 201, 209, 230, 231, 244, 249, 257, 265, 277, 297, 318, 319, 333, 337, 351, 352, 372, 375, 387, 388, 395, 397, 398, 406, 436, 443, 472, 484, 485, 534, 588, 595, 627, 651, 701, 711, 734, 742, 805, 812, 857, 887, 894, 902, 916, 945], "q = (1, 0, 0) ≡ (0, 1, 0)": [61, 65, 66, 79, 83, 92, 98, 105, 112, 113, 119, 122, 123, 130, 130, 138, 143, 146, 147, 160, 166, 166, 176, 181, 189, 190, 200, 210, 231, 242, 242, 248, 259, 273, 300, 304, 311, 315, 322, 340, 353, 354, 358, 375, 382, 386, 386, 398, 402, 412, 443, 458, 459, 484, 487, 536, 590, 595, 625, 652, 699, 715, 721, 786, 799, 806, 829, 867, 902, 902, 914, 960], "q = (1, 0, 1/2)": [63, 65, 86, 89, 90, 95, 99, 101, 105, 115, 116, 117, 120, 133, 136, 139, 143, 143, 144, 164, 169, 171, 177, 184, 188, 197, 200, 210, 219, 238, 239, 262, 264, 277, 285, 307, 310, 325, 326, 338, 345, 358, 368, 374, 382, 388, 391, 393, 397, 409, 414, 427, 476, 482, 484, 532, 606, 615, 619, 657, 691, 693, 726, 755, 800, 808, 868, 890, 892, 896, 929, 941]}, "dispersion_cm-1": {"(ζ, 0, 0)": {"ζ = 0": [0, 0, 0, 57, 74, 84, 88, 101, 103, 110, 118, 120, 123, 124, 135, 136, 149, 151, 156, 157, 163, 173, 174, 192, 197, 198, 205, 214, 221, 225, 241, 249, 255, 264, 289, 290, 308, 326, 330, 333, 355, 360, 366, 380, 386, 393, 395, 396, 399, 401, 412, 438, 470, 482, 484, 531, 593, 623, 643, 679, 706, 726, 744, 777, 811, 816, 829, 834, 896, 907, 908, 930], "ζ = 1/2*": [46, 49, 60, 83, 84, 86, 94, 101, 102, 111, 113, 120, 122, 123, 131, 144, 150, 150, 157, 163, 167, 168, 177, 190, 195, 199, 200, 211, 226, 236, 240, 256, 256, 263, 275, 297, 311, 321, 330, 338, 351, 354, 368, 371, 378, 389, 392, 394, 401, 405, 409, 438, 469, 482, 486, 533, 621, 623, 635, 658, 703, 713, 738, 779, 804, 812, 830, 852, 899, 904, 909, 945], "ζ = 1": [61, 65, 66, 79, 83, 92, 98, 105, 112, 113, 119, 122, 123, 130, 130, 138, 143, 146, 147, 160, 166, 166, 176, 181, 189, 190, 200, 210, 231, 242, 242, 248, 259, 273, 300, 304, 311, 315, 322, 340, 353, 354, 358, 375, 382, 386, 386, 398, 402, 412, 443, 458, 459, 484, 487, 536, 590, 595, 625, 652, 699, 715, 721, 786, 799, 806, 829, 867, 902, 902, 914, 960]}, "(0, ζ, 0)": {"ζ = 0": [0, 0, 0, 57, 74, 84, 88, 101, 104, 110, 118, 123, 124, 133, 135, 136, 149, 151, 151, 163, 167, 167, 173, 174, 192, 198, 203, 213, 221, 229, 241, 246, 260, 264, 286, 289, 308, 323, 333, 344, 355, 360, 361, 380, 384, 395, 396, 399, 401, 412, 438, 461, 471, 484, 491, 531, 585, 593, 623, 649, 706, 714, 728, 744, 811, 814, 816, 867, 896, 903, 930, 954], "ζ = 1/2*": [31, 42, 64, 70, 86, 88, 92, 99, 105, 106, 121, 121, 125, 126, 137, 138, 144, 146, 152, 163, 168, 170, 173, 175, 190, 198, 199, 210, 229, 238, 243, 243, 260, 264, 292, 292, 305, 322, 336, 341, 354, 356, 359, 375, 385, 387, 395, 397, 402, 414, 437, 459, 469, 484, 487, 534, 586, 596, 623, 651, 700, 717, 719, 766, 805, 810, 822, 870, 899, 903, 922, 958], "ζ = 1": [61, 65, 66, 79, 83, 92, 98, 105, 112, 113, 119, 122, 123, 130, 130, 138, 143, 146, 147, 160, 166, 166, 176, 181, 189, 190, 200, 210, 231, 242, 242, 248, 259, 273, 300, 304, 311, 315, 322, 340, 353, 354, 358, 375, 382, 386, 386, 398, 402, 412, 443, 458, 459, 484, 487, 536, 590, 595, 625, 652, 699, 715, 721, 786, 799, 806, 829, 867, 902, 902, 914, 960]}, "(0, 0, ζ)": {"ζ = 0": [0, 0, 0, 57, 74, 84, 88, 101, 103, 110, 118, 120, 124, 125, 135, 143, 149, 151, 151, 156, 163, 173, 174, 175, 192, 197, 198, 213, 221, 225, 241, 246, 255, 264, 289, 296, 308, 329, 330, 333, 355, 360, 362, 380, 386, 394, 395, 399, 401, 412, 434, 438, 463, 482, 484, 531, 593, 623, 648, 693, 706, 714, 726, 744, 811, 816, 834, 864, 896, 908, 914, 930], "ζ = 1/4*": [24, 35, 65, 72, 77, 80, 91, 99, 100, 112, 114, 118, 120, 127, 136, 141, 144, 150, 157, 160, 163, 176, 176, 184, 188, 193, 204, 210, 221, 232, 233, 249, 253, 262, 278, 296, 311, 325, 330, 336, 352, 354, 368, 374, 385, 395, 395, 402, 404, 406, 424, 436, 462, 481, 487, 533, 607, 630, 649, 686, 707, 711, 714, 746, 809, 813, 853, 870, 897, 903, 908, 932], "ζ = 1/2": [43, 57, 70, 71, 76, 87, 92, 99, 107, 109, 111, 130, 131, 134, 138, 139, 150, 152, 153, 154, 161, 167, 178, 183, 186, 200, 202, 211, 222, 227, 240, 248, 256, 259, 261, 296, 316, 320, 329, 338, 347, 355, 366, 375, 383, 393, 402, 402, 403, 409, 411, 433, 462, 486, 486, 535, 626, 642, 645, 683, 692, 706, 714, 747, 809, 811, 872, 876, 894, 896, 907, 928]}}, "density_of_states": {"bin_width_cm-1": 50, "percent_of_modes": [1, 9, 15, 11, 7, 6, 6, 11, 5, 4, 1, 1, 3, 2, 4, 1, 4, 4, 4, 0]}, "mean_frequency_cm-1": 362, "mean_frequency_by_element_cm-1": {"K": 137, "Nd": 136, "W": 198, "O": 460}, "debye_temperature_of_the_mean_frequency_K": 695, "widest_gap_cm-1": 48, "branch_groups": [{"branches": 55, "range_cm-1": [0, 491], "kinetic_energy_percent": {"O": 58, "W": 20, "K": 11, "Nd": 11}}, {"branches": 1, "range_cm-1": [531, 536], "kinetic_energy_percent": {"O": 100}}, {"branches": 8, "range_cm-1": [584, 787], "kinetic_energy_percent": {"O": 94}}, {"branches": 8, "range_cm-1": [799, 960], "kinetic_energy_percent": {"O": 94}}], "zero_point_energy_meV_per_atom": 67.4, "vibrational_free_energy_meV_per_atom": {"50 K": 67, "100 K": 65, "200 K": 54, "298 K": 36, "600 K": -57, "1000 K": -234}, "vibrational_entropy_J_per_K_mol_atoms": {"50 K": 1.8, "100 K": 6.1, "200 K": 14.6, "298 K": 21.5, "600 K": 36.3, "1000 K": 48.3}, "isochoric_heat_capacity_J_per_K_mol_atoms": {"50 K": 3.8, "100 K": 9.0, "200 K": 15.5, "298 K": 18.9, "600 K": 22.9, "1000 K": 24.1}, "isochoric_specific_heat_at_298_K_J_per_g_K": 0.334, "mean_on_site_force_constant_N_per_m": {"K": 48, "Nd": 187, "W": 806, "O": 254}, "rms_displacement_along_one_axis_at_298_K_Å": {"K": 0.119, "Nd": 0.071, "W": 0.066, "O": 0.091}, "rms_displacement_along_one_axis_at_0_K_Å": {"K": 0.059, "Nd": 0.032, "W": 0.028, "O": 0.057}, "rms_displacement_by_axis_at_298_K_Å": {"K": {"a": 0.105, "b": 0.149, "c": 0.106}, "Nd": {"a": 0.072, "b": 0.069, "c": 0.075}, "W": {"a": 0.069, "b": 0.067, "c": 0.067}, "O": {"a": 0.093, "b": 0.092, "c": 0.091}}}, "structure": {"cell": {"a": 10.217, "b": 10.813, "c": 7.51, "beta": 126.16}, "sites": [["K", "4i", 0.1885, 0, 0.5253], ["Nd", "4g", 0, 0.1957, 0], ["W", "4h", 0, 0.3352, 0.5], ["W", "4i", 0.2996, 0, 0.0558], ["O", "4i", 0.0768, 0, 0.896], ["O", "4i", 0.4846, 0, 0.6584], ["O", "8j", 0.0453, 0.2359, 0.3553], ["O", "8j", 0.1695, 0.373, 0.0659], ["O", "8j", 0.2185, 0.3742, 0.736]], "relaxed_in": "r²SCAN", "starting_structure": "a measured one from the Crystallography Open Database"}, "ground_state": {"method": "r²SCAN", "program": "our DFT code", "energy_above_hull_meV_per_atom": 0, "magnetic_order_without_4f_moments": "none"}, "notes_on_the_results": {"notes": ["The zone's boundary is listed only where a wave doubles the cell. The softest mode there has 48% of its kinetic energy on W, 21% on Nd, 18% on K and 13% on O, and moves the atoms mostly along b. K moves furthest."]}, "run_times": {"this_property": ["Our DFT code, r²SCAN single point (24 atoms, 4×4×4 k-mesh): 33 s on 4 vCPUs (AMD EPYC).", "Our DFT code, r²SCAN single point, 176 runs: from 16 s (24 atoms, 4×4×4 k-mesh) to 48 s (48 atoms, 32 k-points) on 16 vCPUs, summing to 1.7 h.", "Our DFT code, r²SCAN DFPT permittivity and Born charges with their ground state (24 atoms, 3×3×3 k-mesh, 4×4×4 k-mesh for the field's response in a reduced basis): 2.7 min on 16 vCPUs (AMD EPYC).", "phonopy, phonon spectrum and thermal properties from given force constants (24 atoms): 9 s on 4 vCPUs (AMD EPYC).", "phonopy, phonon density of states from given force constants (24 atoms): 4 s on 4 vCPUs (AMD EPYC).", "phonopy, phonon dispersion from given force constants (24 atoms): 2 s on 4 vCPUs (AMD EPYC).", "Together these used 28 vCPU-hours."]}}